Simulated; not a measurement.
{"conductor": "CuAl2 (θ phase)", "boundary": "(101)[010] symmetric tilt boundary", "disorientation_deg": 77, "guest": "Ta in place of Cu", "series": ["The resistance that guests add to the (101)[010] symmetric tilt boundary of CuAl2 (θ phase)", "The resistance that Ta adds to conductors' grain boundaries"], "method": "Landauer transmission at zero bias between two semi-infinite perfect crystals, from plane-wave PAW DFT in our DFT code, in r²SCAN, PBEsol and LAK (the meta-GGA of Lebeda, Aschebrock and Kümmel), all on one structure. The junction's potential comes from a slab of 324 atoms, with about 15 Å or more of each crystal, k-points that span 38 Å or more, a Gaussian smearing of 0.1 eV and no search for lower electronic states. Each crystal's potential comes from a bulk run of its own. The plane waves fade out smoothly around 450 eV in r²SCAN, 360 eV in PBEsol and 570 eV in LAK. The conductance per area, G, is averaged over the electrons' energies at 300 K, with the atoms at rest, and is summed over 398 inequivalent k-points in r²SCAN, which the program refined. With G₁ and G₂ the perfect crystals' ballistic conductances, the specific resistance is 1/G − (1/G₁ + 1/G₂)/2, a formula that takes the arriving electrons' directions to be randomised. 1 fΩ m² is 10⁻¹⁵ Ω m². Those sizes and methods are of the cell with 1.08 guests per nm². The clean boundary has the same cutoffs, in its own repeat.", "structure_found_by": "The clean boundary is flat, ordered and at 0 K. 2,770 trials on interatomic potentials, ranked by the learned potential PET-MAD, proposed its forms, at the crystal's own composition. r²SCAN relaxed the best in a periodic bicrystal, whose boundaries are about 13 Å apart, and this is the lowest that ended soundly, or the simplest that ties with it. It was then set between two perfect crystals at r²SCAN's lattice, which were held at the offset of that bicrystal's grains, and r²SCAN relaxed the 21 Å between them again, in a slab with about 7 Å or more of each. At 1.08 guests per nm², a learned potential proposed the guest's sites, r²SCAN relaxed 3 of them, and the lowest sound one was taken. Every cell was relaxed as a bicrystal with guests at one of its two boundaries, whose grains could part and slide, and then between perfect crystals as the clean one was. The guests are an ordered array, and not a random one. The dilute guest had no moment over 0.1 μB, so no cell has spin.", "tests": "On 15 ordered grain boundaries in 11 conductors, 25 Å of each crystal in the slab changed the resistance by at most 0.5%. Relaxing a region about 10 Å thicker around each of those boundaries changed its resistance by at most 2%. As a second code, SIESTA with TBtrans repeated 200 of our smaller ordered boundaries in PBEsol, on the same structures and by the same formula. Of those, 95 had a guest, and 183 were drawn at random. It gave no result on 2 more. Our DFT code's whole resistance differed from SIESTA's by a median 1.3%, and by at most 20%. In seven null tests, in which the guest was the host's own atom in a shaken supercell, the resistance came within 1.5% of the clean boundary's, and our margin for a real change is twice that. Without the refined run, what the guests add in the main method moved by a median 0.2% of the clean boundary's resistance, and by at most 3%, in 51 cells of 19 cases. A null test at copper's coherent twin was then 3.6% off, so without that run the margin is 7% at a boundary that reflects under a tenth.", "lab_check": "We found no usable measurement of what a known amount of an impurity adds to a boundary's resistance. On elemental metals' clean boundaries this method missed its lab check, as in earlier studies, since real polycrystals resisted up to several times as much.", "the_dilute_site": {"about": "In r²SCAN, PBEsol and RPBE, on r²SCAN's structures, scaled to each method's lattice, at a fixed length and at 0 K. A negative energy favours the boundary over the guest's lowest such site in the bulk. In 20 tests, twice the area moved such an energy by about 0.04 eV on average (3 to 6% of the mean size), and by 0.2 eV at most. The lab check above isn't of these energies.", "sort": "in place of Cu", "distance_from_the_boundary's_plane_A": 1.26, "segregation_energy_eV": {"r²SCAN": -0.72, "PBEsol": -0.28, "RPBE": -0.41}}, "by_coverage": [{"guests_per_nm2": 1.08, "guests'_spacing_along_their_rows_and_between_those_A": [9.8, 9.5], "doubts": ["Some of these results are doubtful; see the notes after them."], "results": {"r²SCAN": {"specific_resistance_fOhm_m2": 0.906, "conductance_per_fOhm_m2": 0.5185, "perfect_crystal's_ballistic_conductance_per_fOhm_m2": 0.978, "percent_of_channels_reflected": 47.0, "program's_estimate_of_the_k_sum's_error_in_the_conductance_percent": 0.8}, "PBEsol": {"specific_resistance_fOhm_m2": 0.843, "conductance_per_fOhm_m2": 0.5461, "perfect_crystal's_ballistic_conductance_per_fOhm_m2": 1.01, "percent_of_channels_reflected": 46.0, "program's_estimate_of_the_k_sum's_error_in_the_conductance_percent": 0.8}, "LAK": {"specific_resistance_fOhm_m2": 0.926, "conductance_per_fOhm_m2": 0.5077, "perfect_crystal's_ballistic_conductance_per_fOhm_m2": 0.958, "percent_of_channels_reflected": 47.0, "program's_estimate_of_the_k_sum's_error_in_the_conductance_percent": 0.8}}, "clean_boundary's_specific_resistance_fOhm_m2": {"r²SCAN": 0.669, "PBEsol": 0.637, "LAK": 0.677}, "added_resistance_fOhm_m2": {"r²SCAN": 0.237, "PBEsol": 0.206, "LAK": 0.249}, "added_as_percent_of_the_clean": {"r²SCAN": 35, "PBEsol": 32, "LAK": 37}, "agreement": "All 3 methods with a value have it raise the resistance, by 32% to 37%.", "in_r²SCAN": {"guest's_neighbours_within_1.25_times_its_shortest_bonds_A": {"Al": [2.6, 2.6, 2.73, 2.75, 2.8, 2.83, 2.87, 2.88, 3.11], "Cu": [3.0, 3.11, 3.14, 3.24]}, "widening_over_the_clean_boundary_A": 0.16, "grains'_slide_from_the_start_A": 0.18, "largest_change_in_a_distance_under_3.5_A_from_the_start_A": 0.11, "guest's_Bader_charge_e": "left out, as the program doubted its basins"}, "notes_on_the_results": {"doubts": ["In r²SCAN and PBEsol and LAK this cell or the clean one lacks the second, refined self-consistent run, so their difference is less sure."]}}], "the_boundary": {"about": "In r²SCAN, for the clean boundary in the periodic bicrystal. A bond joins unlike atoms within 3.2 Å. An atom is disturbed if its neighbours lie, as a root mean square, over a tenth of the shortest bond from their places in either grain. So small an energy is sensitive to the k-points. ", "lattice_constants_A": [6.001, 6.001, 4.8], "energy_J_m2": 0.232, "excess_volume_A3_per_A2": 0.16, "repeat's_area_A2": 23.1, "the_boundary's_plane_is": "a mirror", "disturbed_atoms_per_nm2": 13.0, "net_bonds_missing_per_nm2": 0.0, "shortest_distances_A": {"bicrystal": {"Al–Al": 2.66, "Al–Cu": 2.4, "Cu–Cu": 2.41}, "bulk": {"Al–Al": 2.7, "Al–Cu": 2.56, "Cu–Cu": 2.4}}}, "structure_at_1.08_guests_per_nm2": {"guest's_place_among_the_atoms_between_counted_from_0": 59, "repeat_in_the_plane_A": [[9.0021, -3.8423, 0.0], [6.0014, 7.6847, 0.0]], "lower_crystal": {"fills_the_heights_below_A": 2.884, "vectors_A": [[3.0007, 3.8423, 0.0], [-3.0007, 3.8423, 0.0], [0.0, 2.9978, 3.7484]], "atoms_A": [["Cu", -2.995, 8.431, 7.569], ["Cu", -2.995, 9.93, 9.443], ["Al", 0.962, 6.935, 7.229], ["Al", -3.95, 7.583, 9.783], ["Al", -2.039, 6.084, 7.909], ["Al", -0.95, 8.434, 9.103]]}, "atoms_between_A": [["Al", 9.967, 0.086, 3.466], ["Al", 6.971, 3.931, 3.48], ["Al", 12.969, 3.929, 3.467], ["Al", 3.968, 0.085, 3.478], ["Cu", 6.0, 1.594, 3.814], ["Cu", 12.009, 1.585, 3.808], ["Cu", 9.007, 5.433, 3.818], ["Cu", 9.012, -2.261, 3.817], ["Al", 6.961, -0.757, 4.154], ["Al", 3.962, 3.093, 4.175], ["Al", 9.963, 3.088, 4.157], ["Al", 6.968, 6.928, 4.166], ["Al", 8.044, 1.59, 5.327], ["Al", 5.055, 5.438, 5.363], ["Al", 11.048, 5.431, 5.342], ["Al", 2.063, 1.586, 5.361], ["Cu", 6.011, 3.091, 5.696], ["Cu", 12.02, 3.079, 5.675], ["Cu", 3.011, -0.751, 5.695], ["Cu", 9.011, -0.766, 5.676], ["Al", 5.06, 0.736, 6.034], ["Al", 11.066, 0.737, 6.016], ["Al", 8.054, 4.592, 6.04], ["Al", 8.065, -3.122, 6.028], ["Al", 9.956, 3.097, 7.161], ["Al", 6.959, -0.779, 7.196], ["Al", 3.982, 3.089, 7.229], ["Al", 6.982, 6.929, 7.265], ["Cu", 9.039, 0.77, 7.504], ["Cu", 12.024, 4.604, 7.536], ["Cu", 6.0, 4.6, 7.579], ["Cu", 3.02, 0.727, 7.592], ["Al", 9.967, -1.624, 7.869], ["Al", 6.97, 2.252, 7.887], ["Al", 12.95, 2.232, 7.902], ["Al", 3.983, -1.614, 7.903], ["Al", 5.068, 0.746, 9.105], ["Al", 8.006, -3.099, 9.141], ["Al", 8.011, 4.581, 9.134], ["Al", 10.995, 0.78, 9.164], ["Cu", 3.095, 2.278, 9.427], ["Cu", 8.992, 2.317, 9.433], ["Cu", 5.992, 6.101, 9.484], ["Cu", 6.017, -1.599, 9.531], ["Al", 8.0, 0.075, 9.566], ["Al", 10.976, 3.769, 9.609], ["Al", 2.03, -0.136, 9.807], ["Al", 5.086, 3.745, 9.822], ["Al", 10.131, -1.604, 10.736], ["Al", 12.889, 2.202, 10.858], ["Al", 9.835, 5.961, 10.956], ["Al", 7.003, 2.243, 10.955], ["Cu", 5.896, 0.012, 11.369], ["Cu", 8.94, -3.804, 11.377], ["Cu", 2.994, 3.779, 11.398], ["Al", 7.782, -1.45, 11.536], ["Al", 9.978, 2.398, 11.7], ["Al", 6.905, 5.285, 11.734], ["Al", 3.766, 1.362, 11.785], ["Ta", 11.935, 4.48, 12.065], ["Al", 10.351, -0.485, 13.206], ["Cu", 11.755, 1.624, 13.294], ["Cu", 8.875, 5.25, 13.304], ["Al", 7.756, 3.013, 13.332], ["Al", 13.917, 2.842, 13.336], ["Al", 4.838, -0.938, 13.351], ["Cu", 5.758, 1.532, 13.354], ["Al", 1.79, -0.124, 13.38], ["Al", 4.681, 3.782, 13.422], ["Cu", 8.736, -2.397, 13.475], ["Al", 7.679, 0.006, 13.864], ["Al", 10.682, 3.686, 14.199], ["Al", 3.652, 1.437, 14.897], ["Al", 6.728, -2.436, 14.974], ["Al", 6.703, 5.253, 14.977], ["Al", 9.626, 1.393, 15.103], ["Cu", 11.75, -0.027, 15.243], ["Cu", 14.828, 3.766, 15.378], ["Cu", 5.706, -0.017, 15.386], ["Cu", 8.661, 3.82, 15.44], ["Al", 9.702, -1.565, 15.681], ["Al", 3.633, -1.539, 15.731], ["Al", 6.64, 2.275, 15.733], ["Al", 12.675, 2.26, 15.76], ["Al", 4.753, 3.779, 16.872], ["Al", 7.779, -0.091, 16.897], ["Al", 1.785, -0.058, 16.904], ["Al", 10.759, 3.757, 16.952], ["Cu", 2.735, 2.293, 17.177], ["Cu", 5.74, -1.58, 17.21], ["Cu", 5.735, 6.106, 17.239], ["Cu", 8.71, 2.269, 17.278], ["Al", 4.758, 0.798, 17.553], ["Al", 7.777, -3.072, 17.56], ["Al", 10.776, 0.767, 17.56], ["Al", 7.77, 4.627, 17.629], ["Al", 9.693, -1.567, 18.74], ["Al", 12.694, 2.27, 18.763], ["Al", 3.703, -1.553, 18.765], ["Al", 6.67, 2.248, 18.784], ["Cu", 2.722, 0.788, 19.087], ["Cu", 11.73, 4.617, 19.102], ["Cu", 5.726, 4.612, 19.106], ["Cu", 8.729, 0.759, 19.118], ["Al", 3.694, 3.114, 19.414], ["Al", 6.684, -0.73, 19.446], ["Al", 6.693, 6.962, 19.444], ["Al", 9.675, 3.109, 19.481], ["Al", 4.773, 0.774, 20.62], ["Al", 7.769, -3.078, 20.635], ["Al", 7.769, 4.618, 20.641], ["Al", 10.781, 0.758, 20.634], ["Cu", 8.731, -0.736, 20.974], ["Cu", 2.731, -0.716, 20.969], ["Cu", 11.731, 3.111, 20.967], ["Cu", 5.723, 3.117, 20.974], ["Al", 7.761, 1.611, 21.316], ["Al", 1.771, 1.628, 21.299], ["Al", 10.77, 5.466, 21.307], ["Al", 4.766, 5.463, 21.313], ["Al", 6.676, -0.725, 22.494], ["Al", 6.677, 6.962, 22.489], ["Al", 9.674, 3.121, 22.491], ["Al", 3.673, 3.119, 22.494], ["Cu", 8.723, -2.226, 22.843], ["Cu", 8.722, 5.467, 22.843], ["Cu", 11.716, 1.619, 22.845], ["Cu", 5.718, 1.621, 22.847], ["Al", 9.676, 0.118, 23.189], ["Al", 3.679, 0.124, 23.181], ["Al", 12.676, 3.963, 23.185], ["Al", 6.678, 3.962, 23.186]], "upper_crystal": {"fills_the_heights_above_A": 23.774, "vectors_A": [[-3.0007, -3.8423, 0.0], [3.0007, -3.8423, 0.0], [0.0, -2.9978, 3.7484]], "atoms_A": [["Cu", -0.284, 6.119, 17.214], ["Cu", -0.284, 4.62, 19.088], ["Al", -4.241, 7.615, 16.874], ["Al", 0.671, 6.966, 19.428], ["Al", -1.24, 8.465, 17.554], ["Al", -2.329, 6.116, 18.748]]}}, "run_times": ["r²SCAN relaxation between two leads, in our DFT code (57 atoms): 10 s on one H200.", "r²SCAN relaxation of a bicrystal and its third vector, in our DFT code (168 atoms): 75 s on 32 vCPUs (AMD EPYC).", "r²SCAN relaxation of a bicrystal and its third vector, in our DFT code (168 atoms): 11 s on one H200.", "r²SCAN relaxation between two leads, in our DFT code (228 atoms): 581 s on 32 vCPUs (Intel Xeon).", "r²SCAN transmission in our DFT code (324 atoms): 344 s on one H100.", "PBEsol transmission in our DFT code (324 atoms): 279 s on one H100.", "LAK transmission in our DFT code (324 atoms): 482 s on one H100.", "r²SCAN transmission in our DFT code (81 atoms): 820 s on 32 vCPUs (Intel Xeon).", "PBEsol transmission in our DFT code (81 atoms): 2,052 s on 32 vCPUs (Intel Xeon).", "LAK transmission in our DFT code (81 atoms): 1,171 s on 32 vCPUs (AMD EPYC)."]}